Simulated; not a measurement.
{"property": "formation energy and charge levels of a defect in a 2D semiconductor or insulator", "host": "monolayer MoS₂ (2H)", "formula": "MoS2", "defect": "P on a site of S beside a vacancy on a site of S across the layer", "symbol": "P_S–v_S(across)", "series": ["Atoms on a site of S, beside a vacancy on a site of S across the layer, in monolayer MoS₂, with what is put in changing", "Monolayers with P on the site of an anion beside a vacancy on the site of an anion across the layer, with the host changing"], "method": "Plane-wave PAW DFT in our DFT code, on a free-standing monolayer that repeats only in its plane, with no symmetry and no vibrations. r²SCAN+rVV10 made 68 rough relaxations in a cell of 48 sites at one k-point, from different sites, remade bonds, random moves and net spins, and from the lowest neutral shapes among 120 relaxations in the learned potential PET-MAD and in another. r²SCAN+rVV10 relaxed the lowest few at each charge in the main cell of 108 sites at Γ, and HSE06, which has no dispersion here, relaxed the lowest few of those, and each charge's shape at the next. r²SCAN+rVV10 also tried HSE06's lowest. rev-vdW-DF2 relaxed only r²SCAN+rVV10's lowest, or failing that HSE06's. Each of these three functionals has its own lattice, which is held. Forces were brought under 0.025 eV/Å. The charges from −2 to +2 were tried. The screened hybrid is a single point on HSE06's structure. It is r²SCAN with a share of exact exchange that follows the sheet's calculated screening, from 6% at short range to 100% at long range. Spin–orbit coupling is only in the values that name it, which are single points with any moment along the normal. Each listed charge's lowest state in the main cell was tested by our DFT code's search for lower electronic states. A charged cell is corrected to a lone defect by our own form of the dielectric-slab correction (after Komsa and others, Phys. Rev. X 4, 031044), with r²SCAN+rVV10's static polarisabilities and the far atoms' potentials.", "lab_check_and_known_error": "This kind missed its lab check for levels, sites and ionisation energies, and passed it for the type of doping. The levels were measured by tunnelling in Mo and W dichalcogenides on substrates, while these sheets are free, and are themselves uncertain by 0.1 to 0.35 eV. With spin–orbit shifts added, HSE06's one-electron levels missed 21 measured depths by 0.30 eV on average (14% of the gap, against a mark of 10%), mostly by being shallower, and ordered 87% of clearly different pairs rightly. Its charge transition levels missed 12 by 0.29 eV (15%), the screened hybrid's by 0.27 (14%), and both ordered only 55% rightly. HSE06 had the measured type of doping in 24 of 26 cases, and the site, shape or spin in 10 of 14, some of them measured on thicker crystals, and two hosts' ionisation energies missed by 3% on average. Before doubtful measurements were set aside those were 25 of 29, 10 of 15 and, for three hosts, 6%. No formation energy was checked against a measurement. In r²SCAN+rVV10, and mostly in Mo and W dichalcogenides, a cell about twice as large moved formation energies and levels by 0.02 eV on average (under 1% of the mean energy or gap), though a shallow carrier's can move by 0.2. In that functional VASP repeated 49 formation energies to 0.02 eV on average (0.7% of their mean size), and 99 levels to under 0.01 eV (0.3% of the gap). In 59 cases from across this kind, a search with three times the starts found an HSE06 state that was over 0.1 eV lower (4% of a typical gap) at 10 of 195 charges, by up to 0.85 eV, though at none in a Mo or W dichalcogenide.", "definitions": "A defect counts as named while its guests stay near their sites and no other atom leaves its own by most of a bond. Other defects of the same atoms, such as swaps, weren't searched in full. Charge transition levels are thermodynamic, between the lowest shapes and spins found at each charge, and include the weakly screened energy of charging a sheet in vacuum. Of the band gaps, only the screened hybrid's and G₀W₀'s have that energy too, so a level just beyond another method's edge (a negative depth) can be inside a free sheet's gap. The screened hybrid's depths can be a few tenths of an eV too large, as its gap is mostly wider than G₀W₀'s and lacks spin–orbit coupling. A substrate or a dielectric would narrow the gap, and make donors and acceptors shallower. A carrier spreads over the cell if its mean weight on the outer half of the atoms is over 60% of that on all. A charge that is only such a carrier isn't counted, and a method that doesn't hold a charge has no value for its levels. A defect that is positive at mid-gap acts as a donor, and one that is negative as an acceptor, while a neutral one may still be a deep trap. There two charges are given where a level lies within 0.1 eV, and a neutral defect's spread carrier counts as given up. The screening length is 2π times the in-plane polarisability. One-electron levels are Kohn–Sham eigenvalues above that method's valence band, aligned by the far atoms with no charge correction. They're among the ten bands on either side of the last filled one, less those that spread over the cell. Without spin or spin–orbit coupling each holds two electrons. HSE06's solid reservoirs have r²SCAN+rVV10's cells, which are scaled to its own minimum unless they hold layers, chains or molecules. In a limit that is rich in one of the host's elements, the monolayer sets the other's, and no further compound is considered. A method in which the monolayer is unstable against its elements has no such limits. Heights count from the bent sheet, and nearest atoms are in Å from the defect's middle, with z along the normal. Moments are Hirshfeld's. A small v is a vacancy.", "notes": ["At the charge +2, r²SCAN+rVV10 didn't hold a further hole at the defect.", "In r²SCAN+rVV10 the level to the charge -2 lies well inside the conduction band, and isn't listed."], "host_values": {"lattice_constants_Å": {"HSE06": [3.15], "r²SCAN+rVV10": [3.172], "rev-vdW-DF2": [3.17]}, "bonds_in_HSE06_Å": {"Mo–S": [2.39]}, "band_gap_eV": {"HSE06": 2.22, "screened hybrid": 2.75, "r²SCAN+rVV10": 1.77, "rev-vdW-DF2": 1.73, "r²SCAN+rVV10 with spin–orbit coupling": 1.73, "G₀W₀ from r²SCAN, on HSE06's structure": 2.49}, "valence_band_from_the_vacuum_eV": {"HSE06": -6.38, "screened hybrid": -6.66, "r²SCAN+rVV10": -6.16, "rev-vdW-DF2": -6.16, "r²SCAN+rVV10 with spin–orbit coupling": -6.12}, "static_screening_length_in_r²SCAN+rVV10_Å": 42.2, "formation_energy_eV_per_formula_unit": {"HSE06": -2.92, "r²SCAN+rVV10": -2.78, "rev-vdW-DF2": -2.68}}, "formation_energy_when_neutral_eV": {"from black P and α-S": {"HSE06": 4.75, "r²SCAN+rVV10": 4.83, "rev-vdW-DF2": 4.7}, "on the two limits": "They are lower bounds, since a guest's own compounds with the host's elements may form first, which can raise them by several eV.", "Mo-rich, with P from black P": {"HSE06": 1.83, "r²SCAN+rVV10": 2.05, "rev-vdW-DF2": 2.03}, "S-rich, with P from black P": {"HSE06": 4.75, "r²SCAN+rVV10": 4.83, "rev-vdW-DF2": 4.7}}, "energy_to_part_it_into_its_two_neutral_defects_eV": {"HSE06": 0.24, "r²SCAN+rVV10": 0.21, "rev-vdW-DF2": 0.14}, "charge_with_the_Fermi_level_at_mid_gap": {"HSE06": "0 or -1", "screened hybrid": "0 or -1", "r²SCAN+rVV10": "0 or -1", "rev-vdW-DF2": "0 or -1"}, "charges_stable_within_the_gap": {"HSE06": [1, 0, -1], "screened hybrid": [1, 0, -1]}, "charge_transition_levels": [{"transition": "(+1/0)", "from_the_vacuum_eV": {"HSE06": -6.17, "screened hybrid": -6.2, "r²SCAN+rVV10": -6.11, "rev-vdW-DF2": -6.15, "r²SCAN+rVV10 with spin–orbit coupling": -6.11}, "above_the_valence_band_eV": {"HSE06": 0.21, "screened hybrid": 0.46, "r²SCAN+rVV10": 0.05, "rev-vdW-DF2": 0.01, "r²SCAN+rVV10 with spin–orbit coupling": 0.02}, "below_the_conduction_band_eV": {"HSE06": 2.02, "screened hybrid": 2.29, "r²SCAN+rVV10": 1.72, "rev-vdW-DF2": 1.72, "r²SCAN+rVV10 with spin–orbit coupling": 1.71}}, {"transition": "(0/-1)", "from_the_vacuum_eV": {"HSE06": -5.22, "screened hybrid": -5.24, "r²SCAN+rVV10": -5.2, "rev-vdW-DF2": -5.32, "r²SCAN+rVV10 with spin–orbit coupling": -5.2}, "above_the_valence_band_eV": {"HSE06": 1.15, "screened hybrid": 1.42, "r²SCAN+rVV10": 0.96, "rev-vdW-DF2": 0.84, "r²SCAN+rVV10 with spin–orbit coupling": 0.92}, "below_the_conduction_band_eV": {"HSE06": 1.07, "screened hybrid": 1.33, "r²SCAN+rVV10": 0.81, "rev-vdW-DF2": 0.89, "r²SCAN+rVV10 with spin–orbit coupling": 0.81}}], "agreement_of_the_methods": "HSE06, r²SCAN+rVV10 and rev-vdW-DF2 agree on the sign of the formation energy from the elements, and span 0.13 eV, or 3% of the largest. HSE06, screened hybrid, r²SCAN+rVV10 and rev-vdW-DF2 agree on its charge at mid-gap, though a level lies close to there. From the vacuum, the 4 functionals' (+1/0) levels span 0.09 eV, or 4% of HSE06's gap. From the vacuum, the 4 functionals' (0/-1) levels span 0.12 eV, or 5% of HSE06's gap.", "states": [{"charge": 1, "method": "HSE06", "net_spin_μB": 0, "structure": "One P lies 0.36 Å inwards from a site of S, with 3 Mo at 2.26 Å. A site of S is empty, and around it Mo–Mo is 3.38 Å, against 3.15 Å in the perfect sheet. The two sites are 3.10 Å apart, one above the other.", "Bader_charges_e": ["P -0.54"], "one_electron_levels_in_the_gap_eV": {"HSE06": ["1.22: empty, 48% on Mo, 29% on P, 23% on S", "1.46 (×2): empty, 70% on Mo, 29% on S"], "r²SCAN+rVV10 with spin–orbit coupling": ["0.77 (×2): empty", "0.92 (×2): empty", "0.95 (×2): empty"]}, "charge_correction_eV": 0.79, "nearest_atoms": ["P 0.00 0.00 1.24", "Mo 0.00 -1.95 0.09", "Mo -1.69 0.97 0.09", "Mo 1.69 0.98 0.09", "S -1.57 2.71 -1.50", "S 1.57 -2.71 -1.50", "S 3.13 0.00 -1.50", "S 1.57 2.71 -1.50", "S -3.13 0.00 -1.50", "S -1.57 -2.71 -1.50", "S -1.64 2.76 1.62", "S 1.57 -2.80 1.62", "S 3.21 0.04 1.62", "S 1.64 2.76 1.62", "S -3.21 0.04 1.62", "S -1.57 -2.80 1.62"], "next_states_found": [{"higher_by_eV": {"HSE06": 0.39}, "net_spin_μB": 2, "structure": "One P lies 0.11 Å inwards from a site of S, with 3 Mo at 2.33 Å. A site of S is empty, and around it Mo–Mo is 3.21 Å, against 3.15 Å in the perfect sheet. The two sites are 3.10 Å apart, one above the other."}]}, {"charge": 0, "method": "HSE06", "net_spin_μB": 1, "structure": "One P lies 0.08 Å inwards from a site of S, with 3 Mo at 2.33 Å. A site of S is empty, and around it Mo–Mo is 3.19 Å, against 3.15 Å in the perfect sheet. The two sites are 3.10 Å apart, one above the other.", "largest_moments_μB": ["P 0.34", "Mo 0.19", "Mo 0.19", "Mo 0.19"], "Bader_charges_e": ["P -0.50"], "one_electron_levels_in_the_gap_eV": {"HSE06": ["0.06: up, filled, 58% on Mo, 33% on S, 9% on P", "1.71 (×2): up, empty, 71% on Mo, 29% on S", "0.06: down, filled, 62% on Mo, 35% on S", "1.30: down, empty, 47% on Mo, 31% on P, 22% on S", "1.87 (×2): down, empty, 71% on Mo, 28% on S"], "r²SCAN+rVV10 with spin–orbit coupling": ["0.07: filled", "0.81: empty", "1.17: empty", "1.21: empty", "1.30: empty", "1.34: empty"]}, "nearest_atoms": ["P 0.00 0.00 1.53", "Mo 0.00 -1.84 0.10", "Mo -1.60 0.92 0.10", "Mo 1.60 0.92 0.10", "S -1.55 -2.67 -1.50", "S -1.54 2.68 -1.50", "S 1.55 -2.67 -1.50", "S 3.09 -0.01 -1.50", "S 1.54 2.68 -1.50", "S -3.09 -0.01 -1.50", "S -1.61 2.73 1.61", "S 3.17 0.03 1.62", "S 1.61 2.73 1.61", "S -3.17 0.03 1.61", "S 1.56 -2.76 1.62", "S -1.56 -2.76 1.62"]}, {"charge": -1, "method": "HSE06", "net_spin_μB": 0, "structure": "One P lies 0.13 Å outwards from a site of S, with 3 Mo at 2.40 Å. A site of S is empty, and around it Mo–Mo is 3.04 Å, against 3.15 Å in the perfect sheet. The two sites are 3.10 Å apart, one above the other.", "Bader_charges_e": ["P -0.47"], "one_electron_levels_in_the_gap_eV": {"HSE06": ["0.10: filled, 57% on Mo, 33% on S, 10% on P", "0.33: filled, 53% on Mo, 25% on S, 22% on P", "2.13 (×2): empty, 72% on Mo, 27% on S"], "r²SCAN+rVV10 with spin–orbit coupling": ["0.10 (×2): filled", "0.34 (×2): filled", "1.56 (×2): empty", "1.61 (×2): empty"]}, "charge_correction_eV": 0.78, "nearest_atoms": ["P 0.00 0.00 1.72", "Mo 0.00 -1.75 0.09", "Mo -1.52 0.88 0.08", "Mo 1.52 0.88 0.08", "S 1.54 -2.65 -1.50", "S 3.06 -0.01 -1.50", "S 1.52 2.66 -1.50", "S -3.06 -0.01 -1.50", "S -1.54 -2.65 -1.50", "S -1.52 2.66 -1.50", "S 1.54 -2.72 1.60", "S 1.58 2.69 1.60", "S -3.13 0.02 1.60", "S -1.54 -2.72 1.60", "S -1.58 2.69 1.60", "S 3.12 0.02 1.60"]}], "lowest_neutral_shapes_of_the_search": [{"method": "r²SCAN+rVV10, roughly, in the small cell", "above_the_lowest_eV": 0.0, "net_spin_μB": 1, "structure": "One P lies 0.10 Å inwards from a site of S, with 3 Mo at 2.34 Å. A site of S is empty, and around it Mo–Mo is 3.21 Å, against 3.17 Å in the perfect sheet. The two sites are 3.12 Å apart, one above the other."}, {"method": "r²SCAN+rVV10, roughly, in the small cell", "above_the_lowest_eV": 0.43, "net_spin_μB": 1, "structure": "One P lies 0.38 Å inwards from a site of S, with 3 Mo at 2.27 Å. A site of S is empty, and around it Mo–Mo is 3.38 (×2) and 3.49 Å, against 3.17 Å in the perfect sheet. The two sites are 3.12 Å apart, one above the other."}], "run_times": ["r²SCAN+rVV10 single point in our DFT code (48 atoms): 16 s on 4 vCPUs (AMD EPYC).", "r²SCAN+rVV10 rough relaxations of the search, up to eight in turn, in our DFT code, 19 runs (47 atoms): 21 to 4,461 s each on 4 vCPUs (AMD EPYC, Intel Xeon).", "relaxations with a learned potential, and not DFT (47 atoms): 14 s on one shared H100.", "relaxations with the learned potential PET-MAD, and not DFT (47 atoms): 113 s on 16 vCPUs (AMD EPYC).", "r²SCAN+rVV10 single point in our DFT code, 5 runs (107 to 108 atoms): 25 to 122 s each on 16 vCPUs (AMD EPYC, Intel Xeon).", "r²SCAN+rVV10 relaxation in our DFT code, 9 runs (107 atoms): 36 to 463 s each on 16 vCPUs (AMD EPYC, Intel Xeon).", "HSE06 single point in our DFT code (108 atoms): 13 s on one H200.", "HSE06 relaxation in our DFT code, 5 runs (107 atoms): 13 to 17 s each on one H100.", "HSE06 search for a lower electronic state in our DFT code, 3 runs (107 atoms): 37 to 38 s each on one H100.", "r²SCAN+rVV10 search for a lower electronic state in our DFT code, 3 runs (107 atoms): 238 to 370 s each on 16 vCPUs (AMD EPYC, Intel Xeon).", "screened hybrid single point in our DFT code (108 atoms): 22 s on one H200.", "screened hybrid single point with a search for a lower electronic state in our DFT code, 3 runs (107 atoms): 39 to 75 s each on one H100.", "rev-vdW-DF2 single point in our DFT code (108 atoms): 21 s on 16 vCPUs (AMD EPYC).", "rev-vdW-DF2 relaxation with a search for a lower electronic state in our DFT code, 3 runs (107 atoms): 38 to 205 s each on 16 vCPUs (AMD EPYC, Intel Xeon).", "r²SCAN+rVV10 spin–orbit single point in our DFT code (108 atoms): 10 s on one H200.", "r²SCAN+rVV10 spin–orbit single point with a search for a lower electronic state in our DFT code, 3 runs (107 atoms): 16 to 34 s each on one H100."]}